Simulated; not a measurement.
{"material": "amorphous Hf₉₁Ta₉ oxide", "family": "amorphous high-κ oxides", "design": {"base": "Hf", "second": "Ta", "second_percent": 9, "third": null, "third_percent": 0, "fourth": null, "fourth_percent": 0, "nitrogen": 0}, "nominal_atomic_percent": {"Hf": 29.89, "O": 67.16, "Ta": 2.96}, "method": "One cell of this glass, which learned potentials quenched from the melt and DFT then relaxed. One cell's values scatter about the glass's. Springs kept the hot anions from pairing. So fast a quench leaves more disorder than a real glass has, and the composition may really crystallise or unmix. VASP then calculated the cells in r²SCAN+rVV10 at one k-point, without spin. A cell counts as relaxed if no force is over 0.15 eV/Å. A learned potential proposes how the ions follow a strain or a field, and directions in which it slides are pinned. That can leave one cell's modulus a fifth too high. The moduli are Voigt's averages, an upper bound. Neighbours are counted within 1.32 times the cation's usual distance to its three nearest anions, and their means are over the cations. The mean bond length averages each kind of bond's median. The formation energy is from the elements' crystals and molecules, whose runs had their own cutoff and k-meshes, with no correction. The electrons' responses are plain r²SCAN's. The spectrum is of independent electrons on a finer mesh, with the empty bands raised by HSE06's shift. Tauc's line is fitted where α is 30,000 to 200,000 per cm, and no gap is given where it ends well below the cells' lowest transitions. The index is at 633 nm, from ε∞ in a finite field, with that spectrum's dispersion.", "check_against_measurements": {"summary": "Against measurements on dense films and bulk glasses of oxides and oxynitrides, this method's mean error, and its root-mean-square error in a change, were: density 1% low and 5% (45 cases); Young's modulus 18% low and 21% (29 cases); index 1% high and 3% (34 cases); dielectric constant κ 3% low and 37% (76 cases); Tauc gap 13% low and 23% (31 cases, and 1 with no value). Over amorphous materials of all sorts, they were 1% high and 2% for 50 bond lengths, and 1% high and 13% for 53 coordination numbers. No formation energy or thermal conductivity was compared.", "properties": {"density": {"bar": "met", "least_change_taken_as_resolved": "12%"}, "Young's modulus": {"bar": "missed, with an error in a change of 21% (23% among films), against a bar of 11% and 64% for predicting no change", "least_change_taken_as_resolved": "26%"}, "refractive index": {"bar": "missed, with an error in a change of 4.1% among films, against a bar of 3.5% and 19% for predicting no change", "least_change_taken_as_resolved": "7%"}, "dielectric constant κ": {"bar": "missed, with an error in a change of 37% (45% among films), against a bar of 15% and 90% for predicting no change", "least_change_taken_as_resolved": "57%"}, "Tauc gap": {"bar": "missed, with an error in a change of 23%, against a bar of 9% and 39% for predicting no change", "least_change_taken_as_resolved": "26%"}, "mean bond length": {"bar": "missed, with an error in a change of 2.7% among films, against a bar of 2% and 22% for predicting no change", "least_change_taken_as_resolved": "4%"}, "mean coordination number": {"bar": "missed, with an error in a change of 13% (15% among films), against a bar of 10% and 69% for predicting no change", "least_change_taken_as_resolved": "17%"}}}, "atoms_in_the_cell": {"Hf": 29, "O": 68, "Ta": 4}, "density_g_per_cm3": 9.499, "youngs_modulus_gpa": 132.695, "mean_coordination": 6.576, "mean_bond_length_angstrom": 2.099, "formation_energy_ev_per_atom": -3.627, "static_dielectric_constant": 21.899, "refractive_index": 2.125, "tauc_gap_ev": 4.861, "bulk_modulus_gpa": 115.566, "shear_modulus_gpa": 50.7, "electronic_dielectric_constant": 4.377, "hse06_gap_between_levels_at_gamma_ev": 4.89, "failures": [], "structure_from_the_learned_potential": {"cubic_cell_side_angstrom": 10.727, "positions_angstrom": {"Hf": [[6.974, 8.64, 2.565], [1.422, 0.732, 2.912], [1.07, 4.165, 5.836], [8.184, 5.881, 5.994], [4.364, 5.582, 10.197], [9.44, 10.129, 3.81], [5.207, 8.481, 10.572], [6.951, 10.411, 5.734], [7.023, 0.186, 9.41], [9.937, 8.548, 7.26], [8.054, 7.518, 9.436], [3.916, 3.529, 2.626], [0.766, 4.042, 2.28], [7.28, 2.93, 5.273], [3.471, 6.872, 2.49], [5.591, 7.548, 7.339], [8.783, 2.893, 0.239], [9.335, 9.772, 0.613], [3.639, 1.917, 5.821], [10.644, 0.88, 6.602], [3.85, 0.777, 0.131], [6.344, 1.082, 2.543], [5.887, 2.768, 8.131], [6.799, 4.628, 2.441], [4.0, 9.652, 4.819], [4.148, 5.299, 5.536], [2.546, 8.311, 7.728], [0.4, 5.78, 9.621], [2.567, 3.328, 8.609]], "O": [[5.646, 8.9, 5.91], [9.801, 6.822, 8.391], [1.477, 7.617, 9.443], [2.612, 5.01, 2.081], [10.552, 6.128, 3.31], [3.309, 3.464, 4.542], [8.847, 9.341, 9.003], [1.99, 5.78, 4.824], [9.588, 7.31, 0.068], [0.475, 9.051, 4.131], [0.205, 5.476, 0.89], [7.417, 8.608, 0.415], [3.249, 9.788, 6.682], [3.434, 9.604, 9.955], [7.764, 2.671, 9.085], [2.125, 2.49, 2.318], [9.097, 10.151, 6.15], [6.023, 5.977, 6.092], [4.736, 5.495, 3.55], [1.553, 2.199, 6.474], [8.545, 0.76, 10.62], [4.693, 4.166, 8.87], [5.157, 4.649, 1.139], [7.686, 7.418, 7.34], [2.527, 10.408, 1.474], [2.416, 5.025, 9.798], [10.229, 1.842, 8.369], [3.538, 7.233, 0.433], [5.421, 3.235, 6.121], [7.918, 10.497, 2.208], [7.299, 2.669, 1.551], [9.045, 2.285, 6.226], [9.408, 4.447, 9.624], [7.551, 6.604, 2.623], [10.437, 0.011, 2.102], [0.637, 9.906, 7.499], [2.925, 4.387, 6.844], [5.494, 1.489, 9.68], [7.598, 1.098, 4.336], [3.737, 7.074, 6.466], [7.573, 4.154, 7.103], [2.995, 8.087, 4.017], [7.777, 9.016, 4.393], [6.229, 6.584, 9.887], [6.217, 9.07, 8.82], [3.919, 1.962, 7.769], [9.272, 8.429, 2.33], [10.456, 2.743, 1.208], [0.039, 0.812, 4.525], [2.82, 0.524, 4.361], [0.335, 3.583, 4.127], [4.544, 1.74, 1.781], [0.425, 9.719, 10.568], [1.584, 7.763, 1.838], [4.17, 7.393, 8.819], [5.231, 7.837, 1.923], [1.055, 7.546, 6.579], [5.683, 10.385, 0.508], [8.51, 4.803, 1.352], [5.554, 10.03, 3.353], [5.165, 0.696, 5.422], [7.794, 4.619, 4.356], [6.874, 0.811, 7.46], [9.635, 7.297, 5.47], [2.608, 2.094, 10.147], [9.875, 4.783, 6.385], [0.668, 4.181, 8.141], [5.902, 3.01, 3.527]], "Ta": [[9.416, 6.514, 1.818], [9.361, 3.443, 7.916], [0.727, 7.306, 4.657], [1.918, 8.781, 0.319]]}}, "structure_relaxed_by_dft": {"cubic_cell_side_angstrom": 10.69, "positions_angstrom": {"Hf": [[6.952, 8.595, 2.558], [1.409, 0.705, 2.915], [1.069, 4.164, 5.818], [8.165, 5.873, 5.938], [4.319, 5.562, 10.147], [9.389, 10.134, 3.788], [5.192, 8.437, 10.542], [6.937, 10.371, 5.716], [7.008, 0.165, 9.368], [9.904, 8.502, 7.212], [8.023, 7.476, 9.389], [3.898, 3.493, 2.617], [0.758, 4.027, 2.285], [7.236, 2.905, 5.245], [3.457, 6.822, 2.487], [5.57, 7.517, 7.317], [8.746, 2.891, 0.244], [9.302, 9.733, 0.601], [3.624, 1.898, 5.805], [10.604, 0.875, 6.595], [3.848, 0.771, 0.102], [6.316, 1.063, 2.525], [5.867, 2.76, 8.102], [6.76, 4.613, 2.439], [3.998, 9.611, 4.805], [4.142, 5.275, 5.524], [2.532, 8.321, 7.712], [0.395, 5.772, 9.593], [2.539, 3.299, 8.574]], "O": [[5.631, 8.87, 5.888], [9.766, 6.795, 8.339], [1.469, 7.591, 9.405], [2.603, 4.983, 2.063], [10.524, 6.106, 3.304], [3.289, 3.453, 4.536], [8.793, 9.32, 8.974], [2.01, 5.76, 4.784], [9.572, 7.29, 0.051], [0.49, 9.074, 4.105], [0.204, 5.453, 0.891], [7.388, 8.556, 0.411], [3.274, 9.795, 6.677], [3.419, 9.566, 9.898], [7.742, 2.683, 9.054], [2.108, 2.471, 2.336], [9.066, 10.123, 6.141], [6.015, 5.965, 6.056], [4.737, 5.46, 3.539], [1.55, 2.198, 6.474], [8.505, 0.767, 10.588], [4.663, 4.144, 8.841], [5.125, 4.634, 1.132], [7.674, 7.418, 7.292], [2.535, 10.352, 1.475], [2.384, 4.999, 9.769], [10.205, 1.843, 8.357], [3.506, 7.218, 0.445], [5.381, 3.237, 6.105], [7.884, 10.447, 2.188], [7.266, 2.66, 1.564], [9.003, 2.269, 6.216], [9.369, 4.454, 9.598], [7.532, 6.576, 2.636], [10.394, 0.023, 2.081], [0.656, 9.865, 7.473], [2.919, 4.379, 6.835], [5.486, 1.484, 9.66], [7.603, 1.072, 4.307], [3.724, 7.067, 6.448], [7.536, 4.142, 7.058], [2.961, 8.052, 4.015], [7.761, 8.975, 4.382], [6.209, 6.548, 9.836], [6.187, 9.025, 8.786], [3.907, 1.94, 7.756], [9.241, 8.401, 2.316], [10.407, 2.728, 1.221], [0.039, 0.834, 4.518], [2.819, 0.515, 4.356], [0.313, 3.573, 4.129], [4.519, 1.718, 1.766], [0.43, 9.689, 10.522], [1.562, 7.725, 1.864], [4.148, 7.352, 8.801], [5.207, 7.789, 1.929], [1.072, 7.541, 6.529], [5.664, 10.333, 0.527], [8.455, 4.798, 1.324], [5.531, 9.973, 3.353], [5.177, 0.713, 5.379], [7.78, 4.582, 4.331], [6.848, 0.819, 7.436], [9.624, 7.283, 5.43], [2.587, 2.097, 10.138], [9.832, 4.771, 6.353], [0.648, 4.183, 8.097], [5.868, 2.978, 3.525]], "Ta": [[9.389, 6.492, 1.807], [9.322, 3.445, 7.887], [0.778, 7.313, 4.598], [1.919, 8.753, 0.341]]}}, "run_times": ["melt and quench on the learned potential PET-MAD-S 1.6 (with VASP's single points, to correct its pressure), 6 runs (97 to 101 atoms): 7,076 to 10,209 s each on 4 vCPUs (AMD EPYC).", "r²SCAN+rVV10 relaxation in VASP, 6 runs (97 to 101 atoms): 351 to 631 s each on 16 vCPUs (AMD EPYC).", "r²SCAN response to a field in VASP, 4 runs (97 to 101 atoms): 852 to 1,841 s each on 16 vCPUs (AMD EPYC, Intel Xeon).", "r²SCAN+rVV10 force constants in VASP, 4 runs (97 to 101 atoms): 572 to 919 s each on 16 vCPUs (AMD EPYC).", "r²SCAN+rVV10 elastic constants in VASP, 6 runs (97 to 101 atoms): 888 to 3,008 s each on 16 vCPUs (AMD EPYC).", "HSE06 levels in VASP, 4 runs (97 to 101 atoms): 273 to 450 s each on 16 vCPUs (AMD EPYC).", "r²SCAN optical spectrum in VASP, 4 runs (97 to 101 atoms): 475 to 1,013 s each on 16 vCPUs (AMD EPYC)."]}